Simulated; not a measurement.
{"formula": "Ba5Ga2Bi5", "space_group": "C2/m", "property": "electric field gradients and quadrupole couplings", "method": {"name": "r²SCAN+rVV10", "program": "dft", "known_error": "In our tests on 74 crystals, 83 quadrupole couplings of various elements lay typically 10% from the measured ones, and within 25% four times in five, though small ones can be far off."}, "notes": ["The gradients are for atoms at rest. Vzz is the tensor's principal value of largest size. A coupling is the size of eQVzz/h, for the isotope's tabulated quadrupole moment Q (Stone, IAEA, INDC(NDS)-0833, 2021, and for Bi arXiv:2503.19488). A site's number counts its element's sites in the structure's order. The gradients are calculated with harder PAW data than usual, which can change the gradients at elements other than Bi by about a tenth.", "Spin–orbit coupling is left out, which can move the gradients at and beside Bi. In our tests it moved some heavy elements' by next to nothing, and Bi's in Bi₂Se₃ by over half."], "caution": "Some of these results are doubtful; see the notes after them.", "structure": {"cell": {"a": 17.695, "b": 4.754, "c": 13.146, "beta": 126.54}, "sites": [["Ba", "2a", 0, 0, 0], ["Ba", "4i", 0.3139, 0, 0.423], ["Ba", "4i", 0.3709, 0, 0.1876], ["Ga", "4i", 0.3474, 0, 0.6973], ["Bi", "2c", 0, 0, 0.5], ["Bi", "4i", 0.0575, 0, 0.3046], ["Bi", "4i", 0.3093, 0, 0.8738]], "relaxed_in": "r²SCAN+rVV10", "starting_structure": "a calculated one from the Alexandria database"}, "values": {"sites": {"Ba1": {"Vzz_1e21_V_per_m2": -2.05, "asymmetry": 0.06, "isotope": "137Ba", "quadrupole_coupling_size_MHz": 11.7, "highest_NQR_line_MHz": 5.86}, "Ba2": {"Vzz_1e21_V_per_m2": 6.22, "asymmetry": 0.66, "isotope": "137Ba", "quadrupole_coupling_size_MHz": 35.5, "highest_NQR_line_MHz": 19.0}, "Ba3": {"Vzz_1e21_V_per_m2": 6.39, "asymmetry": 0.32, "isotope": "137Ba", "quadrupole_coupling_size_MHz": 36.5, "highest_NQR_line_MHz": 18.5}, "Ga": {"Vzz_1e21_V_per_m2": -4.58, "asymmetry": 0.07, "isotope": "69Ga", "quadrupole_coupling_size_MHz": 18.9, "highest_NQR_line_MHz": 9.47}, "Bi1": {"Vzz_1e21_V_per_m2": 133, "asymmetry": 0.06, "Vzz_axis": "towards a neighbouring Bi", "isotope": "209Bi", "quadrupole_coupling_size_MHz": 1362, "highest_NQR_line_MHz": 227}, "Bi2": {"Vzz_1e21_V_per_m2": -34.6, "asymmetry": 0.04, "Vzz_axis": "at 83° to its shortest bond (to Ga)", "isotope": "209Bi", "quadrupole_coupling_size_MHz": 353, "highest_NQR_line_MHz": 58.9}, "Bi3": {"Vzz_1e21_V_per_m2": 46.4, "asymmetry": 0.28, "Vzz_axis": "towards a neighbouring Ga", "isotope": "209Bi", "quadrupole_coupling_size_MHz": 473, "highest_NQR_line_MHz": 78.3}}}, "ground_state": {"method": "r²SCAN+rVV10", "program": "dft", "energy_above_hull_meV_per_atom": 71, "magnetic_order": "none"}, "notes_on_the_results": {"notes": ["By Löwdin's projections, Bi1's p orbital along the axis of Vzz holds 0.77 electrons, and the two across it 1.36 each on average; Bi2's p orbital along the axis of Vzz holds 1.27 electrons, and the two across it 1.09 each on average; Bi3's p orbital along the axis of Vzz holds 1.08 electrons, and the two across it 1.32 each on average. These counts move charge from anions to cations, so they compare only between sites with like neighbours, and to about 0.03 electron. In our tests such counts followed large changes of a gradient, but not always those of about 10%.", "At Ba1, Ba2, Ba3 and Ga, a coarser mesh of k-points may change the gradient by up to a quarter, or by 0.04 × 10²¹ V/m² where it is small."]}, "run_times": {"this_property": ["r²SCAN+rVV10 single point with electric field gradients, 2 runs (12 atoms, 800 eV cutoff): 83 s (240 k-points) and 1.8 min (450 k-points) on 16 vCPUs (AMD EPYC).", "r²SCAN+rVV10 single point (12 atoms, 240 k-points): 35 s on 16 vCPUs (AMD EPYC).", "Together these used 60 vCPU-minutes."]}}